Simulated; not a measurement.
{"formula": "Bi12ZnO20", "space_group": "I23", "property": "magnetic moments under pressure", "method": {"name": "r²SCAN, from cells of slightly less and more volume with the shape and atoms relaxed, at 0 K", "program": "dft", "known_error": "In our tests of r²SCAN on three strongly magnetic metals, the net moment's fall with pressure was within 12% of the measured one in two of them, but three times too small in YFe₂, and in 29 crystals whose d ln m/d ln V was 1 or more, another meta-GGA found no magnetic order in half, and typically differed by a factor of two in the rest."}, "notes": ["The values leave out spin–orbit coupling.", "The remaining notes are on the crystal's structure and ground state.", "Without a U, r²SCAN can turn an insulating oxide or halide with moments into a metal.", "r²SCAN can give a metal moments that are too large, or that the real one lacks, and can choose the wrong order."], "caution": "Some of these results are doubtful; see the notes after them.", "structure": {"cell": {"a": 10.09}, "sites": [["Bi", "24f", 0.0068, 0.1733, 0.6854], ["Zn", "2a", 0, 0, 0], ["O", "8c", 0.114, 0.114, 0.114], ["O", "8c", 0.313, 0.313, 0.313], ["O", "24f", 0.0145, 0.3669, 0.2509]], "relaxed_in": "r²SCAN", "starting_structure": "a calculated one from the Open Quantum Materials Database"}, "values": {"log_moment_slope_with_log_volume": 8.56, "hydrostatic_bulk_modulus_GPa": 65.6}, "ground_state": {"method": "r²SCAN", "program": "dft", "energy_above_hull_meV_per_atom": 58, "magnetic_order": "ferromagnetic", "kind_of_order_is_decided_in_this_method": false}, "notes_on_the_results": {"notes": ["With 2% less and more volume (steps of 0.02 in ln V), and the shape and atoms relaxed, in the same magnetic order, the pressure changes by +1.39 and −1.23 GPa, which is a bulk modulus of 65.6 GPa.", "The integral of the spin density's size, which is 0.05 μB per atom, changes by −20.11% when squeezed and by +14.13% when stretched, so d ln m/d ln V is 8.56. The net moment changes by −0.304 and +0.208 μB per formula unit.", "Its elastic constants didn't settle whether the structure is mechanically stable, and these results are for it with its symmetry kept.", "The remaining notes are on the crystal's structure and ground state.", "The magnetic order is undecided, since the lowest states are too close to rank with confidence.", "The ground state's Fermi level lies about 0.3 eV below a gap of about 2.6 eV, with 2 holes between them for every 33 atoms."]}, "run_times": {"this_property": ["r²SCAN relaxation in a fixed cell, 3 runs (33 atoms, 6×6×6 k-mesh, spin-polarised): from 65 s (2 steps) to 3.1 min (6 steps) on 16 vCPUs (AMD EPYC), summing to 6.5 min."]}}